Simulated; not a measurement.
{"formula": "CaMg2Bi2", "space_group": "P-3m1", "property": "an insulator's optical gap, which is its quasiparticle gap less the exciton's binding", "method": {"name": "G₀W₀ with the Wannier–Mott model, starting from the crystal as relaxed in r²SCAN+rVV10", "program": "dft", "as_run": ["Optical gap by G₀W₀, with the Wannier–Mott model in place of the Bethe–Salpeter equation, in the DFT code, from r²SCAN's states on its structure from r²SCAN+rVV10. Spin–orbit coupling, phonons and the ions' screening are left out."], "by_quantity": ["optical gap: G₀W₀ and the Wannier–Mott model, for the lowest exciton, which may be dark or indirect; with the binding by the Wannier–Mott model"], "in_general": "The lowest singlet exciton's binding energy is taken off G₀W₀'s gap from r²SCAN, which copper can make 1 eV too low. Spin–orbit coupling, phonons and the ions' screening are left out. The result missed 45 measured optical gaps above 3 eV by 0.4 eV on average, against HSE06's 0.8. It was 0.3 eV too high in d⁰ and f⁰ oxides under 5 eV, probably partly because our basis is incomplete, and averaged 0.3 too low above 5 eV. The DFT code calculates the quasiparticle levels and solves the equation. Our own scripts extrapolate both in k-points and basis, subtract the binding from the gap, and use the Wannier–Mott formula for an exciton that is too wide.", "caveats": ["No parameter was fitted to measurement, but r²SCAN is G₀W₀'s usual start here because it came nearest to measured gaps in tests, which may have included this crystal."]}, "notes": ["Optical gap by G₀W₀, with the Wannier–Mott model in place of the Bethe–Salpeter equation, in the DFT code, from r²SCAN's states on its structure from r²SCAN+rVV10. Spin–orbit coupling, phonons and the ions' screening are left out."], "values": {"optical_gap_by_G₀W₀_and_the_Wannier–Mott_model_in_eV": "1.47 (with the binding by the Wannier–Mott model)", "energy_of_the_lowest_direct_exciton_by_G₀W₀_and_the_Wannier–Mott_model_in_eV": 1.47, "excess_of_the_least_direct_gap_over_the_band_gap_by_G₀W₀_before_the_exciton_in_eV": 0, "binding_energy_of_the_exciton_that_the_optical_gap_counts_in_eV": "0.01 (by the Wannier–Mott model)", "band_gap_by_G₀W₀_before_the_exciton_in_eV": 1.48, "is_found_to_have_a_dark_or_weak_lowest_exciton_with_no_bright_line_within_0.4_eV_(counted_as_no_if_its_brightness_isn't_calculated)": false}, "structure": {"cell": {"a": 4.735, "c": 7.652}, "sites": [["Ca", "1a", 0, 0, 0], ["Mg", "2d", "1/3", "2/3", 0.3715], ["Bi", "2d", "1/3", "2/3", 0.7591]], "relaxed_in": "r²SCAN+rVV10", "starting_structure": "a measured one from the Crystallography Open Database"}, "notes_on_the_results": {"notes": ["Band gap by G₀W₀: 1.48 eV, direct, at Γ. In r²SCAN+rVV10 the conduction-band bottom lies elsewhere, at M. G₀W₀ puts the band there 0.17 eV above its own bottom.", "The bands' curvature at r²SCAN's least direct gap suggests an exciton with a radius of 113 Å, too wide for the equation's k-meshes, so the equation wasn't tried. The Wannier–Mott model stands in, with r²SCAN's masses and an electronic permittivity of 10.76 by perturbation theory. It gives a binding energy of 0.01 eV. The exciton's brightness isn't calculated.", "Optical gap: 1.47 eV, with a numerical error of about 0.07 eV.", "Spin–orbit coupling narrows r²SCAN's gap by 0.58 eV, which isn't included."], "on_the_method": {"caveats": ["The bands' curvature at r²SCAN's least direct gap suggests an exciton with a radius of 113 Å, too wide for the equation's k-meshes, so the equation wasn't tried. The Wannier–Mott model stands in, with r²SCAN's masses and an electronic permittivity of 10.76 by perturbation theory. It gives a binding energy of 0.01 eV."], "uncertainty_of_the_calculation": {"optical gap": "0.07 eV"}}}, "run_times": {"this_calculation": ["G₀W₀@r²SCAN quasiparticle energies with their ground state, 5 runs (5 atoms): from 6 s (4 k-points, 367 bands, 100 eV screening cutoff) to 28 s (4×4×4 k-mesh, 367 bands, 100 eV screening cutoff) on 4 vCPUs (Intel Xeon), summing to 81 s.", "G₀W₀@r²SCAN quasiparticle energies with their ground state (5 atoms, 100 k-points, 367 bands, 100 eV screening cutoff): 48 s on 16 vCPUs (Intel Xeon).", "r²SCAN+rVV10 single point with band energies (5 atoms, 75 k-points, bands at 15 k-points): 6 s on 4 vCPUs (Intel Xeon).", "r²SCAN single point, 2 runs (5 atoms): 6 s (75 k-points) and 9 s (288 k-points) on 4 vCPUs (Intel Xeon).", "r²SCAN single point with band energies, 3 runs (5 atoms): from 6 s (75 k-points, bands at 25 k-points) to 10 s (75 k-points, bands at 68 k-points) on 4 vCPUs (Intel Xeon), summing to 25 s.", "r²SCAN DFPT permittivity and Born charges with their ground state (5 atoms, 375 k-points, 2,464-point k-mesh for the field's response in a reduced basis, 8,640-point k-mesh for the sum of the electric susceptibility): 3.4 min on 16 vCPUs (AMD EPYC).", "r²SCAN+SOC single point with band energies (5 atoms, 75 k-points, with a search for the band edges over many further k-points): 5 s on 16 vCPUs (AMD EPYC).", "Together these used 77 vCPU-minutes."]}}